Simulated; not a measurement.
{"formula": "WS2", "space_group": "P6_3/mmc", "property": "point defect", "of": {"defect": "interstitial S"}, "method": {"name": "HSE06 supercell at one k-point, with the atoms held where r²SCAN+rVV10 left them after a search in PBEsol, and corrected for its size", "program": "VASP 6.6.1, with our DFT code for the band gap and the permittivities, and pydefect 0.10.1 for the correction", "known_error": "This sort of defect wasn't checked systematically, but donors' levels deeper than 0.1 eV were 0.3 eV from measured ones on average, and anion vacancies' 0.5 eV."}, "notes": ["Charges from 0 to −2 were calculated, in a supercell of 54 atoms whose images lie 9.5 Å apart. There, at one mean-value k-point, away from Γ, VASP relaxed eleven defect structures with PBEsol, and then, with r²SCAN+rVV10, the best at each charge that the defect held. A relaxation stops, often at its first step in the second functional, once it is predicted to gain under 4 meV more in the first or 8 meV in the second, and that gain is counted. One that runs out of steps may have up to 50 meV left. The size correction (after Kumagai and Oba) uses a static permittivity of 5.2 to 13.2 by axis.", "Only the nearest neighbours are listed, so longer bonds may be left out.", "The remaining notes are on the crystal's structure and ground state.", "A crystal with this formula and space group has been made, but this one began from another, predicted structure, and needn't have the same arrangement of atoms.", "The gap in r²SCAN+rVV10 is typically 20 to 30% too narrow, by our tests."], "caution": "Some of these results are doubtful; see the notes after them.", "values": {"host_band_gap_eV": 1.66, "stable_charges": [0], "further_charges_may_be_stable": true, "transition_levels": []}, "structure": {"cell": {"a": 3.173, "c": 12.623}, "sites": [["W", "2b", 0, 0, 0.25], ["S", "4f", "1/3", "2/3", 0.1263]], "relaxed_in": "r²SCAN+rVV10", "starting_structure": "a calculated one from the Open Quantum Materials Database"}, "ground_state": {"method": "r²SCAN+rVV10", "program": "our DFT code", "energy_above_hull_meV_per_atom": 6, "magnetic_order": "none"}, "notes_on_the_results": {"notes": ["VASP then ran HSE06 on two of the defect's structures and on the perfect cell, with the atoms held. Those are the states that were stable in r²SCAN or might become so, and the hybrid hasn't tested any other charge. The valence-band top is the perfect cell's highest level, moved by r²SCAN's step from its k-point to the true top, and the gap of 1.7 eV is HSE06's by our DFT code. These values leave out spin–orbit coupling, which narrows the ground state's gap by 0.06 eV.", "The defect is neutral at every Fermi level, with no level found in the gap. No positive state was found to be stable in the gap. No negative state was found to be stable in the gap (though the crossing (0/−1) lies only 0.24 eV inside the conduction band).", "Counting from the valence-band top, the study from r²SCAN+rVV10's energies, in the same gap, has no level in the gap.", "At a charge of 0, it has 2 S at 1.98 to 2.32 Å.", "At a charge of 0 and −1 at least one starting structure didn't settle, or rearranged the whole cell, and is left out. No run was made at a positive charge, since the search stops where PBEsol shows no level of the defect's own for more holes, so such a state isn't ruled out.", "The remaining notes are on the crystal's structure and ground state.", "The crystal lies 6 meV per atom above another structure of this formula, a measured one (COD 9012191) in space group P6_3/mmc too but with its atoms arranged differently."]}, "run_times": {"this_property": ["Our DFT code, r²SCAN single point, 2 runs (6 atoms): 3 s (98 k-points) and 4 s (432 k-points) on 4 vCPUs (AMD EPYC).", "Our DFT code, r²SCAN single point with band energies, 4 runs (6 atoms): from 3 s (98 k-points, bands at 14 k-points) to 6 s (243 k-points, bands at 4 k-points) on 4 vCPUs (AMD EPYC), summing to 19 s.", "Our DFT code, HSE06 single point with band energies (6 atoms, 243 k-points, bands at 4 k-points): 52 s on 16 vCPUs (AMD EPYC).", "Our DFT code, r²SCAN DFPT Γ-point phonons, permittivity and Born charges with their ground state (6 atoms, 243 k-points, further k-points of its own for the field's response): 17 s on 16 vCPUs (AMD EPYC).", "pydefect, finite-size charge corrections, 8 runs: 2 to 3 s each on 4 vCPUs, summing to 19 s.", "Its runs, timed or not, include those on the perfect crystal, and the semilocal search for the defect's structures."]}}